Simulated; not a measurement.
{"formula": "Mo3Te2Se2S2", "space_group": "P3m1", "property": "band gap", "method": {"name": "HSE06, without phonons or spin–orbit coupling, but for the values that name the coupling", "program": "dft", "known_error": "In our tests HSE06 closed several narrow gaps, of up to 0.3 eV, and an optical one of 0.75 eV. A zero can also be false where the real crystal has a lower symmetry."}, "notes": ["The calculation keeps the crystal's symmetry, so it could miss a gap that needs orbitals or charges to order, or atoms to pair."], "caution": "The crystal's structure or ground state is in some doubt; see the notes after the results.", "structure": {"cell": {"a": 3.329, "c": 20.526}, "sites": [["Mo", "1a", 0, 0, 0], ["Mo", "1a", 0, 0, 0.3675], ["Mo", "1b", "1/3", "2/3", 0.6747], ["Te", "1b", "1/3", "2/3", 0.0916], ["Te", "1b", "1/3", "2/3", 0.9083], ["Se", "1b", "1/3", "2/3", 0.2872], ["Se", "1b", "1/3", "2/3", 0.4479], ["S", "1a", 0, 0, 0.6012], ["S", "1a", 0, 0, 0.7482]], "relaxed_in": "r²SCAN+rVV10", "starting_structure": "a calculated one from the Alexandria database"}, "values": {"band_gap_eV": 0.0, "band_gap_with_spin_orbit_eV": 0.0}, "ground_state": {"method": "r²SCAN+rVV10", "program": "dft", "energy_above_hull_meV_per_atom": 67, "band_gap_eV": 0.0, "band_gap_with_spin_orbit_eV": 0.0, "magnetic_order": "none"}, "notes_on_the_results": {"notes": ["The bands touch, cross or nearly do, so any gap is under 0.05 eV.", "The band edges aren't followed once the gap has closed, so how far the bands overlap or have crossed is unknown.", "When HSE06 is made self-consistent with spin–orbit coupling, any gap is still under 0.05 eV.", "The remaining notes are on the crystal's structure and ground state.", "The ground state's bands, in r²SCAN+rVV10, touch or overlap only slightly, and that functional can close a real gap."]}, "run_times": {"this_property": ["HSE06 single point with band energies (9 atoms, 144 k-points, bands at 3 k-points): 3.3 min on 16 vCPUs (AMD EPYC).", "HSE06 single point (9 atoms, 144 k-points): 2.1 min on 16 vCPUs (AMD EPYC).", "HSE06+SOC single point with band energies (9 atoms, 144 k-points, bands at 2 k-points): 9.2 min on 32 vCPUs (AMD EPYC).", "Together these used 6.3 vCPU-hours."]}}